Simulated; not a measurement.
{"formula": "Th7Rh3", "space_group": "P6_3mc", "property": "relaxed structure and ground state", "method": {"name": "optB86b-vdW", "program": "VASP 6.6.1", "in_general": "The crystal is relaxed with density functional theory in VASP, a plane-wave PAW code, using optB86b-vdW, a nonlocal van der Waals functional, with spin. DFT starts from a learned potential's guess (PET-MAD or PET-OMat) where that lies near the starting structure, and from the starting structure too where the guess goes far. A few collinear magnetic orders are tried wherever a moment survives, and the relaxation keeps the starting symmetry unless such an order lowers it. All this is at 0 K, for perfectly ordered crystals, without zero-point energy, spin–orbit coupling or a Hubbard U. VASP gives the energies, forces and stresses, and our own optimiser moves the atoms and the cell, with the stress corrected for the finite cutoff."}, "notes": ["Thorium has no stable isotope, so this crystal is radioactive."], "values": {"volume_Å3_per_atom": 26.87, "density_g_per_cm3": 11.95, "formation_energy_eV_per_atom": -0.564, "band_gap_eV": 0.0, "magnetic_order": "none"}, "structure": {"cell": {"a": 9.968, "c": 6.244}, "sites": [["Th", "2b", "1/3", "2/3", 0], ["Th", "6c", 0.1275, 0.8725, 0.1813], ["Th", "6c", 0.4576, 0.5424, 0.4715], ["Rh", "6c", 0.1863, 0.8137, 0.7331]], "relaxed_in": "optB86b-vdW", "starting_structure": "a measured one from the Crystallography Open Database", "before_relaxation": {"space_group": "P6_3mc", "cell": {"a": 10.028, "c": 6.293}, "sites": [["Th", "2b", "1/3", "2/3", 0], ["Th", "6c", 0.126, 0.874, 0.19], ["Th", "6c", 0.456, 0.544, 0.47], ["Rh", "6c", 0.185, 0.815, 0.75]]}}, "measured": ["Measured at an unlisted temperature: a = 10.028 Å and c = 6.293 Å (Ferro and Rambaldi, Acta Crystallographica 14, 1094, 1961; COD 2310902). The relaxed volume is 2.0% smaller. In the measured cell, the relaxed fractional coordinates put every atom within 0.07 Å of its measured place."], "notes_on_the_results": {"notes": ["Relaxed Th₇Rh₃: space group P6_3mc, 20 atoms in the primitive cell, 26.87 Å³ per atom, 11.95 g/cm³", "Neighbours: Th1 has 3 Rh at 3.04 Å and 12 Th at 3.61 to 3.94 Å. Th2 has 4 Rh (2 at 2.87, 1 at 2.98 and 1 at 3.59 Å) and 11 Th at 3.59 to 3.82 Å. Th3 has 4 Rh (2 at 2.88 and 2 at 3.54 Å, the nearest two 100° apart) and 11 Th at 3.45 to 3.94 Å. Rh has 9 Th (6 at 2.87 to 3.04 and 3 at 3.54 to 3.59 Å).", "Formation energy: −0.564 eV per atom, from fcc Th (space group Fm-3m) and fcc Rh (space group Fm-3m).", "Magnetism: no moments. No lower state came from starting with parallel spins.", "Band gap (optB86b-vdW): none, so it is a metal. The density of states at the Fermi level, averaged over about 0.1 eV, is 1.17 per eV per atom."]}, "run_times": {"this_calculation": ["VASP, optB86b-vdW single point, 4 runs (20 atoms): from 1.7 min (12 k-points, spin-polarised, light settings) to 6.7 min (112 k-points) on 32 vCPUs, summing to 18 min.", "The learned potential PET-OMat, finite-difference Hessian to precondition DFT's relaxation (20 atoms): 12 s on 4 vCPUs (AMD EPYC).", "VASP, optB86b-vdW relaxation (20 atoms, 45 k-points, 5 steps): 15 min on 32 vCPUs (AMD EPYC).", "VASP, optB86b-vdW single point with band energies (20 atoms, 112 k-points, bands at 52 k-points): 13 min on 32 vCPUs (Intel Xeon).", "Together these used 25 vCPU-hours."]}}